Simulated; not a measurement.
{"material": "amorphous SiO₂/largely crystalline HfO₂ with an oxide layer of 75% Ac and 25% Mg", "family": "dipole layers between amorphous silica and largely crystalline hafnia", "design": {"dopant": "Mg", "codopant": "Ac", "share": 75}, "added_cations_1e14_per_cm2": {"Ac": 5.44, "Mg": 1.81}, "method": "Learned potentials made this structure. NEP89 quenched the two films, and PET-MAD relaxed them, and then, with every mass set to 25 u, melted the middle of the stack at 5000 K, held it at 3200 K for 4.5 ps, cooled it to 1400 K in 9 ps and then to 100 K, and relaxed it. r²SCAN at 500 eV (PAW, Γ point, dipole correction) then relaxed it for up to 12 steps, towards 0.12 eV/Å. Atoms tagged 0 stayed where the potentials put them, and those tagged 2 moved as one body. The undoped stacks' and crystalline oxides' values were calculated beforehand in the DFT code, with the same PAW files. A threshold shift is the vacuum step of a blank, which is the same stack with a layer of HfO₂, less this stack's.", "check_against_measurements": "This method missed its check: for six elements, differences between mean shifts were 0.32 V off, where 0.25 was allowed and predicting no change gives 0.44. That supports a large change's direction, and not its size. The other quantities are unchecked. No measured shift was compared for Ac.", "limits": "There is no silicon channel, gate metal or fixed charge, and the layer was put at the interface by hand. The potentials have no explicit long-range electrostatics. PET-MAD's energies favour large dipoles more than r²SCAN's do, so it probably exaggerates differences between layers. The slab's free faces can set its gap. The melt's height is fixed by an assumed volume for each oxide, which the added thickness mostly repeats.", "note": "This is one small glass. Its step scatters from glass to glass by 0.6 to 1.2 V, depending on the layer, so only the mean of many is a prediction. A state's shares are as the DFT code divides it among the atoms, and another division would give other shares.", "zero_of_the_shifts": "The blank only adds HfO₂ to HfO₂, which should shift nothing, yet its vacuum step lies 0.26 ± 0.05 V from that of the stack with no layer, for an unknown cause. So the zero of these shifts is unsure by about that much, and those from the blank were mostly more negative than the measured ones.", "threshold_shift_of_all_cells_V": {"mean": -0.437, "standard_error": 0.076, "cells": 127, "mean_from_the_stack_with_no_layer": -0.168}, "r2SCAN": {"vacuum_step_hafnia_less_silica_eV": -2.075, "slab_gap_eV": 3.576, "highest_filled_state_shares": {"O": 0.89, "Si": 0.0, "Hf": 0.0, "Mg": 0.01, "Ac": 0.09}, "lowest_empty_state_shares": {"O": 0.4, "Si": 0.0, "Hf": 0.6, "Mg": 0.0, "Ac": 0.0}, "threshold_shift_V": 1.191, "largest_force_left_eV_per_angstrom": 0.113, "dopants": {"Ac": {"effective_coordination_number": 5.78, "oxygen_bond_angstrom": 2.539, "share_of_its_oxygens_on_Si": 0.44, "share_of_its_oxygens_on_Hf": 0.44}, "Mg": {"effective_coordination_number": 3.99, "oxygen_bond_angstrom": 2.0, "share_of_its_oxygens_on_Si": 0.29, "share_of_its_oxygens_on_Hf": 0.43}}, "Si_O_Si_bridges": 44, "oxygens_on_one_Si": 8, "O_O_bonds": 0}, "structure_from_the_learned_potentials": {"cell_angstrom": [10.5, 10.5, 30.0], "elements": "O Si O O O O Si O O O Si O O Si O O Si Si Si O O Si O O O Si Si O Si O O O Si O O Si Si O O Si O Si O Si O O O O Si Si O O Si O O Si O O Si O O O O O O O Si O O O Si O O O Hf O O O O O Hf O O Hf O O Hf O O O Hf O O O Hf O O O Hf O Hf O O O O O O O O O O O Hf O O Hf Hf Hf O O Hf O O Hf Hf Hf Hf Hf Hf Hf O O O Hf Hf Hf O O O O O O Hf O Mg O Ac O Mg O O Ac O O Ac O Ac Ac Ac O O O O", "tags": "0100100010110011011101001011001101001001100010000001001000010111011011111122122211121122122121122121112221121222221121222221212221111111211112121111111111111111111", "positions_angstrom": [[7.891, 5.193, 6.629], [9.334, 1.964, 10.788], [6.822, 0.282, 8.358], [1.609, 0.13, 8.309], [1.874, 1.441, 10.553], [0.536, 1.276, 6.187], [8.693, 3.921, 7.293], [8.406, 7.182, 8.33], [8.114, 3.826, 18.674], [0.491, 7.145, 8.222], [8.962, 4.696, 10.372], [7.829, 1.855, 10.17], [2.058, 3.404, 5.679], [9.74, 7.282, 9.268], [9.692, 6.126, 10.407], [7.037, 8.796, 10.202], [4.563, 2.6, 8.567], [2.661, 7.679, 11.83], [3.487, 6.408, 14.503], [7.477, 4.783, 10.979], [5.439, 8.671, 8.062], [10.22, 8.523, 11.809], [3.94, 5.146, 5.54], [1.858, 6.798, 5.949], [3.251, 7.502, 10.327], [4.308, 0.776, 6.238], [6.077, 5.541, 11.058], [1.05, 7.524, 11.883], [6.03, 9.64, 9.212], [7.02, 7.79, 6.156], [6.03, 9.295, 12.566], [4.398, 0.814, 12.796], [7.302, 1.797, 8.624], [9.97, 8.624, 10.178], [4.41, 7.724, 5.794], [0.564, 7.515, 6.626], [7.084, 8.293, 11.745], [9.622, 7.086, 5.998], [4.414, 2.258, 5.49], [3.625, 3.852, 11.118], [0.195, 9.622, 12.866], [1.221, 1.483, 9.111], [6.127, 2.892, 8.665], [3.434, 6.524, 6.276], [5.066, 4.475, 11.759], [3.928, 3.719, 7.613], [5.436, 10.142, 5.881], [4.317, 1.161, 7.83], [8.194, 6.815, 6.749], [3.628, 3.622, 6.024], [8.135, 2.38, 7.34], [3.305, 6.633, 12.884], [0.884, 2.815, 6.608], [3.536, 6.479, 7.886], [10.12, 1.46, 9.453], [1.424, 10.497, 6.687], [8.848, 4.271, 8.853], [2.868, 0.084, 5.951], [5.616, 8.594, 6.445], [9.759, 3.533, 11.126], [0.703, 9.109, 6.368], [6.367, 6.857, 11.95], [2.944, 3.328, 12.449], [4.933, 10.191, 10.302], [10.112, 3.799, 6.519], [4.065, 2.68, 10.09], [3.746, 6.234, 9.447], [1.507, 2.741, 8.124], [2.96, 4.999, 10.175], [8.615, 8.261, 12.304], [4.665, 10.023, 11.9], [5.354, 5.985, 9.679], [6.67, 1.152, 14.763], [6.905, 9.599, 17.398], [10.111, 0.682, 22.981], [8.363, 10.065, 22.694], [10.178, 0.871, 20.783], [6.611, 9.743, 24.506], [8.362, 7.342, 22.502], [8.359, 2.092, 22.494], [10.101, 0.012, 18.806], [9.503, 1.291, 12.216], [8.307, 1.05, 18.871], [4.86, 8.596, 24.083], [10.117, 6.576, 20.612], [6.6, 8.734, 20.596], [1.36, 8.598, 24.086], [1.359, 4.819, 22.696], [4.883, 0.995, 18.903], [4.86, 10.066, 22.691], [8.36, 3.343, 24.08], [2.03, 4.168, 17.652], [8.361, 4.817, 22.694], [3.103, 6.185, 20.832], [8.23, 7.464, 20.386], [3.112, 2.05, 24.45], [3.115, 7.302, 24.459], [4.908, 3.757, 18.76], [6.61, 5.931, 22.985], [1.268, 1.316, 18.583], [8.475, 8.262, 17.026], [4.782, 9.008, 18.858], [4.858, 4.818, 22.695], [6.607, 7.303, 24.454], [6.609, 2.051, 24.448], [3.067, 0.973, 20.782], [6.58, 3.534, 20.672], [4.856, 7.343, 22.499], [0.615, 1.135, 15.05], [4.858, 2.092, 22.494], [10.107, 2.049, 24.453], [1.36, 10.067, 22.693], [3.11, 0.682, 22.979], [1.357, 7.345, 22.504], [4.359, 5.082, 14.855], [8.339, 2.463, 20.31], [8.362, 8.595, 24.085], [3.236, 4.983, 19.04], [3.109, 9.744, 24.506], [1.357, 2.094, 22.496], [4.859, 3.343, 24.08], [10.112, 9.742, 24.51], [10.108, 7.3, 24.462], [1.518, 7.554, 20.394], [10.11, 5.933, 22.988], [1.315, 2.265, 20.416], [1.358, 3.345, 24.082], [6.612, 0.68, 22.978], [3.109, 5.933, 22.987], [6.519, 10.24, 19.218], [3.142, 8.748, 20.667], [2.959, 3.498, 20.393], [6.605, 1.045, 20.852], [6.521, 4.944, 19.185], [4.838, 7.622, 20.369], [4.843, 2.376, 20.368], [6.609, 4.491, 24.508], [6.6, 6.178, 20.842], [7.842, 6.574, 18.552], [1.812, 6.576, 18.649], [1.174, 9.172, 19.163], [10.11, 4.49, 24.51], [3.166, 10.197, 19.097], [3.108, 4.491, 24.51], [2.763, 4.227, 15.83], [9.97, 6.933, 16.788], [10.187, 5.051, 18.237], [2.884, 10.14, 17.074], [1.999, 1.305, 16.419], [3.26, 9.182, 12.204], [7.767, 8.61, 15.23], [5.543, 9.687, 15.418], [10.222, 3.455, 20.227], [4.855, 6.266, 18.84], [1.752, 1.171, 12.821], [8.858, 8.941, 19.224], [5.116, 2.868, 13.96], [9.028, 0.271, 14.397], [1.614, 8.064, 16.549], [3.916, 7.821, 15.183], [3.275, 2.392, 15.358], [2.059, 6.027, 15.246], [9.898, 9.722, 16.904]]}, "structure_after_r2SCAN": {"cell_angstrom": [10.5, 10.5, 30.0], "elements": "O Si O O O O Si O O O Si O O Si O O Si Si Si O O Si O O O Si Si O Si O O O Si O O Si Si O O Si O Si O Si O O O O Si Si O O Si O O Si O O Si O O O O O O O Si O O O Si O O O Hf O O O O O Hf O O Hf O O Hf O O O Hf O O O Hf O O O Hf O Hf O O O O O O O O O O O Hf O O Hf Hf Hf O O Hf O O Hf Hf Hf Hf Hf Hf Hf O O O Hf Hf Hf O O O O O O Hf O Mg O Ac O Mg O O Ac O O Ac O Ac Ac Ac O O O O", "tags": "0100100010110011011101001011001101001001100010000001001000010111011011111122122211121122122121122121112221121222221121222221212221111111211112121111111111111111111", "positions_angstrom": [[7.891, 5.193, 6.629], [9.353, 1.914, 10.693], [6.822, 0.282, 8.358], [1.609, 0.13, 8.309], [1.809, 1.48, 10.571], [0.536, 1.276, 6.187], [8.693, 3.921, 7.293], [8.406, 7.182, 8.33], [7.64, 3.854, 18.035], [0.491, 7.145, 8.222], [8.964, 4.678, 10.376], [7.814, 1.844, 10.172], [2.058, 3.404, 5.679], [9.74, 7.282, 9.268], [9.708, 6.105, 10.398], [7.002, 8.782, 10.206], [4.563, 2.6, 8.567], [2.643, 7.708, 11.724], [3.244, 6.382, 14.316], [7.48, 4.802, 10.982], [5.439, 8.671, 8.062], [10.182, 8.526, 11.881], [3.94, 5.146, 5.54], [1.858, 6.798, 5.949], [3.223, 7.562, 10.224], [4.308, 0.776, 6.238], [6.07, 5.549, 11.06], [1.04, 7.549, 11.862], [6.03, 9.64, 9.212], [7.02, 7.79, 6.156], [5.928, 9.347, 12.481], [4.306, 0.853, 12.725], [7.302, 1.797, 8.624], [9.952, 8.615, 10.226], [4.41, 7.724, 5.794], [0.564, 7.515, 6.626], [7.013, 8.311, 11.764], [9.622, 7.086, 5.998], [4.414, 2.258, 5.49], [3.582, 3.876, 11.081], [0.159, 9.431, 13.161], [1.221, 1.483, 9.111], [6.127, 2.892, 8.665], [3.434, 6.524, 6.276], [5.05, 4.461, 11.72], [3.928, 3.719, 7.613], [5.436, 10.142, 5.881], [4.317, 1.161, 7.83], [8.194, 6.815, 6.749], [3.628, 3.622, 6.024], [8.135, 2.38, 7.34], [3.344, 6.616, 12.691], [0.884, 2.815, 6.608], [3.536, 6.479, 7.886], [10.095, 1.479, 9.324], [1.424, 10.497, 6.687], [8.848, 4.271, 8.853], [2.868, 0.084, 5.951], [5.616, 8.594, 6.445], [9.721, 3.478, 11.132], [0.703, 9.109, 6.368], [6.348, 6.853, 11.978], [2.844, 3.424, 12.405], [4.896, 10.243, 10.227], [10.112, 3.799, 6.519], [4.034, 2.688, 10.075], [3.756, 6.258, 9.432], [1.507, 2.741, 8.124], [2.953, 5.03, 10.133], [8.554, 8.329, 12.303], [4.578, 10.084, 11.806], [5.359, 6.015, 9.684], [6.452, 1.233, 14.682], [6.587, 9.616, 16.969], [9.652, 0.78, 22.371], [7.904, 10.164, 22.084], [9.728, 0.96, 20.208], [6.152, 9.842, 23.896], [7.903, 7.44, 21.892], [7.9, 2.191, 21.885], [9.654, 0.01, 18.237], [9.592, 1.074, 12.014], [7.879, 1.087, 18.307], [4.401, 8.695, 23.473], [9.656, 6.586, 20.113], [6.152, 8.746, 20.008], [0.901, 8.696, 23.477], [0.9, 4.918, 22.087], [4.422, 1.04, 18.314], [4.401, 10.165, 22.081], [7.901, 3.442, 23.471], [1.614, 3.965, 17.079], [7.902, 4.916, 22.084], [2.649, 6.209, 20.214], [7.795, 7.461, 19.793], [2.652, 2.149, 23.84], [2.656, 7.401, 23.849], [4.46, 3.782, 18.135], [6.151, 6.029, 22.375], [0.88, 1.267, 18.091], [7.997, 8.182, 16.501], [4.35, 9.067, 18.262], [4.399, 4.917, 22.085], [6.148, 7.401, 23.844], [6.15, 2.15, 23.838], [2.623, 1.022, 20.206], [6.126, 3.592, 20.051], [4.398, 7.442, 21.889], [0.108, 1.607, 14.924], [4.399, 2.191, 21.884], [9.648, 2.148, 23.843], [0.901, 10.166, 22.084], [2.651, 0.78, 22.369], [0.898, 7.444, 21.894], [4.096, 5.105, 14.829], [7.906, 2.536, 19.677], [7.903, 8.694, 23.475], [2.766, 5.0, 18.396], [2.65, 9.842, 23.897], [0.898, 2.193, 21.887], [4.4, 3.442, 23.47], [9.653, 9.841, 23.9], [9.649, 7.399, 23.853], [1.025, 7.516, 19.733], [9.651, 6.032, 22.378], [0.864, 2.335, 19.822], [0.9, 3.444, 23.473], [6.153, 0.779, 22.369], [2.65, 6.032, 22.377], [6.053, 10.289, 18.698], [2.664, 8.738, 20.03], [2.52, 3.55, 19.794], [6.155, 1.125, 20.275], [6.059, 4.977, 18.559], [4.379, 7.655, 19.739], [4.384, 2.434, 19.746], [6.15, 4.59, 23.898], [6.133, 6.205, 20.235], [7.388, 6.608, 17.944], [1.265, 6.459, 18.044], [0.722, 9.149, 18.541], [9.65, 4.589, 23.9], [2.67, 10.204, 18.517], [2.649, 4.59, 23.9], [2.321, 4.138, 15.232], [9.53, 6.922, 16.125], [9.768, 4.955, 17.381], [2.433, 10.21, 16.505], [1.594, 1.562, 16.194], [3.203, 9.21, 12.13], [7.205, 8.476, 14.8], [5.04, 9.76, 15.14], [9.784, 3.512, 19.534], [4.387, 6.296, 18.224], [1.629, 1.249, 12.87], [8.518, 8.961, 18.79], [5.009, 2.941, 13.908], [8.661, 0.38, 14.195], [1.051, 8.224, 15.692], [3.495, 7.821, 15.009], [2.958, 2.311, 14.973], [1.709, 5.969, 14.756], [9.421, 9.708, 16.369]]}, "run_times": ["melt and quench of 2 cells with the learned potential PET-MAD, 64 runs (163 atoms): 2,132 to 4,833 s each on 4 vCPUs (AMD EPYC, Intel Xeon).", "r²SCAN relaxation, 127 runs (163 atoms): 269 to 2,180 s each on 16 vCPUs (AMD EPYC, Intel Xeon).", "HSE06 single point, 4 runs (163 atoms): 701 to 1,604 s each on 16 vCPUs (AMD EPYC, Intel Xeon)."]}